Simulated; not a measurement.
{"formula": "Zr4FePd", "space_group": "P4/mcc", "property": "magnetic moments under pressure", "method": {"name": "r²SCAN, from cells of slightly less and more volume with the shape and atoms relaxed, at 0 K", "program": "dft", "known_error": "In our tests of r²SCAN on three strongly magnetic metals, the net moment's fall with pressure was within 12% of the measured one in two of them, but three times too small in YFe₂, and in 29 crystals whose d ln m/d ln V was 1 or more, another meta-GGA found no magnetic order in half, and typically differed by a factor of two in the rest."}, "notes": ["The remaining notes are on the crystal's structure and ground state.", "r²SCAN puts the magnetic metals Cr, Fe and Co too low in energy beside many of their compounds, so one that has been made can seem unstable, most of all where that element is among its competing phases.", "r²SCAN can give a metal moments that are too large, or that the real one lacks, and can choose the wrong order."], "caution": "Some of these results are doubtful; see the notes after them.", "structure": {"cell": {"a": 6.594, "c": 5.398}, "sites": [["Zr", "8m", 0.1544, 0.3285, 0], ["Fe", "2a", 0, 0, 0.25], ["Pd", "2c", 0.5, 0.5, 0.25]], "relaxed_in": "r²SCAN", "starting_structure": "a calculated one from the Alexandria database"}, "values": {"log_moment_slope_with_log_volume": 3.04, "hydrostatic_bulk_modulus_GPa": 109}, "ground_state": {"method": "r²SCAN", "program": "dft", "energy_above_hull_meV_per_atom": 59, "magnetic_order": "antiferromagnetic"}, "notes_on_the_results": {"notes": ["With 2% less and more volume (steps of 0.02 in ln V), and the shape and atoms relaxed, in the same magnetic order, the pressure changes by +2.29 and −2.08 GPa, which is a bulk modulus of 109 GPa. Each 1% of volume changes a by 0.31% and c by 0.39%.", "The integral of the spin density's size, which is 0.57 μB per atom, changes by −5.94% when squeezed and by +6.24% when stretched, so d ln m/d ln V is 3.04.", "In this method a strain lowers the structure's energy, so it is mechanically unstable, and these results are for it with its symmetry kept.", "The remaining notes are on the crystal's structure and ground state.", "In its magnetic order, a distortion strains the crystal by up to 1.5% and shifts atoms by up to 0.01 Å, which is averaged out in the structure that is given."]}, "run_times": {"this_property": ["r²SCAN relaxation in a fixed cell, 8 runs (24 atoms, 210 k-points, spin-polarised): from 83 s (3 steps) to 3.0 min (4 steps) on 16 vCPUs, summing to 17 min."]}}